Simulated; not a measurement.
{"formula": "Li2CdSiS4", "space_group": "Pmn2_1", "property": "relaxed structure and formation energy", "method": {"name": "r²SCAN", "program": "dft", "known_error": "On compounds other than oxides and halides in our tests, it missed measured formation enthalpies by 0.06 eV per atom and volumes by 1.6% on average. Its competing phases and elements may have used one too. Put on one zero, their energies agreed within 0.13 meV per atom in nine of ten, but about one magnetic run in fifty ended in another state."}, "notes": ["A learned potential took the relaxation's first steps, and DFT finished it. No distortion of lower symmetry was looked for, except any that an order of spins or orbitals brings, so the crystal may be unstable against one.", "The hull is built from a list of measured and predicted phases of these elements, in the same method. Most of those were relaxed by a learned potential and then loosely by DFT, which in a few left the potential's cell as it was.", "A label such as S1 counts that element's sites, in the structure's order.", "The formation energy is relative to bcc Li, hcp Cd, diamond Si and orthorhombic S₈.", "Our list of phases has no other structure of this formula, so none was compared.", "The gap in r²SCAN is typically 20 to 30% too narrow, by our tests."], "structure": {"cell": {"a": 7.662, "b": 6.801, "c": 6.342}, "sites": [["Li", "4b", 0.2457, 0.1702, 0], ["Cd", "2a", 0, 0.3554, 0.4998], ["Si", "2a", 0, 0.6756, 1.0006], ["S", "2a", 0, 0.3761, 0.903], ["S", "2a", 0, 0.6947, 0.3361], ["S", "4b", 0.223, 0.8282, 0.8825]], "relaxed_in": "r²SCAN", "before_relaxation": {"source": "a calculated one from the Open Quantum Materials Database", "space_group": "Pmn2_1", "cell": {"a": 7.647, "b": 6.808, "c": 6.35}, "sites": [["Li", "4b", 0.2451, 0.17, 0], ["Cd", "2a", 0, 0.3561, 0.4989], ["Si", "2a", 0, 0.6766, 0.9997], ["S", "2a", 0, 0.3761, 0.9035], ["S", "2a", 0, 0.6966, 0.3361], ["S", "4b", 0.2231, 0.8307, 0.8807]]}}, "values": {"formation_energy_eV_per_atom": -1.141, "energy_above_hull_meV_per_atom": 0, "cohesive_energy_eV_per_atom": 3.73, "band_gap_eV": 3.23, "gap_is_direct": true, "least_direct_gap_eV": 3.23, "density_g_per_cm3": 2.84, "volume_Å3_per_atom": 20.66, "magnetic_order": "none", "dimensions_of_bonding": 3, "is_polar": true, "nearest_neighbours_Å": {"Si–S": 2.13, "Li–S": 2.39, "Cd–S": 2.53}, "neighbours": {"Li": "4 S at 2.39 to 2.45 Å [LiS₄ tetrahedron, angles 107 to 115°]", "Cd": "4 S (1 at 2.53, 1 at 2.56 and 2 at 2.57 Å) [CdS₄ tetrahedron]", "Si": "4 S (2 at 2.13 and 2 at 2.14 Å) [SiS₄ tetrahedron]", "S1": "1 Si at 2.13 Å, 2 Li at 2.43 Å and 1 Cd at 2.56 Å", "S2": "1 Si at 2.13 Å, 2 Li at 2.39 Å and 1 Cd at 2.53 Å", "S3": "1 Si at 2.14 Å, 2 Li at 2.44 and 2.45 Å and 1 Cd at 2.57 Å"}, "shortest_distances_of_other_pairs_Å": {"Li–Li": 3.77, "Li–Cd": 3.77, "Cd–Si": 3.84, "Li–Si": 3.85}, "lowest_mixture_of_other_formulas": [{"formula": "Li2SiS3", "space_group": "Cmc2_1", "share_of_atoms": 0.375, "formation_energy_eV_per_atom": -1.208, "structure_is_from": "the Materials Project"}, {"formula": "Cd4SiS6", "space_group": "Cc", "share_of_atoms": 0.344, "formation_energy_eV_per_atom": -0.811, "structure_is_from": "the Materials Project"}, {"formula": "Li4SiS4", "space_group": "P-42_1c", "share_of_atoms": 0.281, "formation_energy_eV_per_atom": -1.344, "structure_is_by_analogy": true}], "energy_above_that_mixture_meV_per_atom": -31}, "measured": ["Measured: band gap 3.76 eV.", "Measured: band gap 3.76 eV (orthorhombic).", "Measured: density 2.88 g/cm³ (orthorhombic, X-ray density)."], "notes_on_the_results": {"notes": ["Through its 4 S, Li shares corners with 4 Li (Li–S–Li 102 to 109°), 4 Cd and 4 Si. Through its 4 S, Cd shares corners with 8 Li and 4 Si. Through its 4 S, Si shares corners with 8 Li and 4 Cd.", "The relaxed crystal is itself among the listed phases, one from Alexandria.", "No moments survive from a start with parallel spins.", "The band gap is direct, at Γ. The valence bands are as high at the zone-boundary point k = (0, 0.5, 0), to within 0.01 eV. Here k is in the reciprocal axes of the conventional cell."]}, "run_times": {"relaxation_and_ground_state": ["r²SCAN single point, 2 runs (16 atoms): 11 s (120 k-points) and 13 s (36 k-points, spin-polarised) on 4 vCPUs (AMD EPYC 9R45).", "r²SCAN relaxation (16 atoms, 36 k-points, 4 steps): 27 s on 4 vCPUs (Intel Xeon Platinum 8175M).", "r²SCAN single point with band energies, 2 runs (16 atoms, 36 k-points): 16 s (bands at 8 k-points) and 21 s (bands at 55 k-points) on 4 vCPUs.", "Together these used 5.9 vCPU-minutes."]}}